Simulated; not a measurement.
{"formula": "Ag7AsS6", "space_group": "P2_13", "property": "the gap and the moments in a hybrid functional", "method": {"name": "a hybrid functional, starting from the crystal as relaxed in r²SCAN", "program": "dft", "settings": {"hybrid": "r2SCAN0"}, "run_in": "r²SCAN0", "as_run": ["The DFT code calculated the crystal as relaxed in r²SCAN, with no atom moved, in r²SCAN0, which has 25% exact exchange at every range, with the rest of exchange and correlation from r²SCAN."], "in_general": "Bands and any moments are made self-consistent in the hybrid from the ground state's magnetic order, with atoms held and without spin–orbit coupling. The less a crystal screens, the more exact exchange it needs. In our tests against 125 nonmagnetic solids' measured gaps, HSE06 was mostly nearer where PBE0 gave under 5 eV, which averaged 0.5 too wide. PBE0 was nearer above. Beyond 6.5 eV both fell short. The DFT code gives the levels and the moments, and our own scripts find the band edges among them."}, "notes": ["The DFT code calculated the crystal as relaxed in r²SCAN, with no atom moved, in r²SCAN0, which has 25% exact exchange at every range, with the rest of exchange and correlation from r²SCAN."], "structure": {"cell": {"a": 10.51}, "sites": [["Ag", "4a", 0.349, 0.349, 0.349], ["Ag", "12b", 0.0126, 0.2792, 0.0097], ["Ag", "12b", 0.0742, 0.8998, 0.7353], ["As", "4a", 0.7482, 0.7482, 0.7482], ["S", "4a", 0.217, 0.217, 0.217], ["S", "4a", 0.4819, 0.4819, 0.4819], ["S", "4a", 0.8691, 0.8691, 0.8691], ["S", "12b", 0.1294, 0.1219, 0.8631]], "relaxed_in": "r²SCAN", "starting_structure": "a measured one from the Crystallography Open Database"}, "values": {"band_gap_by_r²SCAN0_in_eV": 2.35}, "notes_on_the_results": {"notes": ["Band gap (r²SCAN0): 2.35 eV, direct, at Γ. r²SCAN's own gap is 0.83 eV, and direct."]}, "run_times": {"this_calculation": ["r²SCAN0 single point (56 atoms, 4 k-points): 35 s on 32 vCPUs (AMD EPYC).", "r²SCAN0 single point with band energies (56 atoms, 4 k-points, bands at 3 k-points): 3.0 min on 32 vCPUs (AMD EPYC).", "Together these used 1.9 vCPU-hours."]}}